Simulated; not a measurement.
{"formula": "MgPdIn3", "space_group": "P2_1/c", "property": "relaxed structure and formation energy", "method": {"name": "r²SCAN", "program": "dft", "known_error": "On alloys and other crystals with few anions or none in our tests, it missed measured formation enthalpies by 0.05 eV per atom and volumes by 1.5% on average. Its competing phases and elements may have used any of our builds. Put on one zero, their energies agreed within 0.13 meV per atom in nine of ten, but about one magnetic run in fifty ended in another state."}, "notes": ["The hull is built from a list of measured and predicted phases of these elements, in the same method. Most of those were relaxed by a learned potential and then loosely by DFT, which in a few left the potential's cell as it was.", "In our tests the cohesive energies of 22 transition metals missed by 0.4 eV per atom on average, and a compound carries its elements' errors in proportion.", "The states at the Fermi level are averaged over about 0.1 eV.", "A label such as In1 counts that element's sites, in the structure's order.", "The formation energy is relative to hcp Mg, fcc Pd (ferromagnetic in r²SCAN, unlike the real metal; the moments lower that metal by about 10 meV per Pd atom) and tetragonal In.", "Our list of phases has no other structure of this formula, so none was compared."], "structure": {"cell": {"a": 7.977, "b": 5.822, "c": 9.435, "beta": 105.68}, "sites": [["Mg", "4e", 0.1263, 0.2487, 0.1562], ["Pd", "4e", 0.1958, 0.0055, 0.9207], ["In", "4e", 0.1264, 0.7482, 0.1559], ["In", "4e", 0.3061, 0.0099, 0.4495], ["In", "4e", 0.4939, 0.5021, 0.6698]], "relaxed_in": "r²SCAN", "before_relaxation": {"source": "a calculated one from the Alexandria database", "space_group": "P2_1/c", "cell": {"a": 8.154, "b": 5.824, "c": 9.52, "beta": 106.18}, "sites": [["Mg", "4e", 0.1272, 0.2475, 0.1565], ["Pd", "4e", 0.196, 0.0049, 0.9211], ["In", "4e", 0.1214, 0.7463, 0.1548], ["In", "4e", 0.3082, 0.0071, 0.451], ["In", "4e", 0.4953, 0.5036, 0.6694]]}}, "values": {"formation_energy_eV_per_atom": -0.331, "energy_above_hull_meV_per_atom": 27, "cohesive_energy_eV_per_atom": 2.93, "band_gap_eV": 0.0, "states_at_fermi_level_per_eV_per_atom": 0.39, "unenhanced_sommerfeld_coefficient_mJ_per_K2_per_mol_of_atoms": 0.92, "density_g_per_cm3": 7.48, "volume_Å3_per_atom": 21.09, "magnetic_order": "none", "dimensions_of_bonding": 3, "is_polar": false, "nearest_neighbours_Å": {"Mg–Pd": 2.8, "Pd–In": 2.83}, "neighbours": {"Mg": "3 Pd (1 at 2.80, 1 at 2.81 and 1 at 2.88 Å) and 8 In at 2.91 to 3.36 Å", "Pd": "3 Mg (1 at 2.80, 1 at 2.81 and 1 at 2.88 Å) and 7 In at 2.83 to 3.12 Å", "In1": "3 Pd (1 at 2.83, 1 at 2.85 and 1 at 2.86 Å), 4 Mg (2 at 2.91, 1 at 3.02 and 1 at 3.09 Å) and 5 In at 3.10 to 3.60 Å", "In2": "2 Pd at 2.95 and 3.12 Å, 10 In at 2.98 to 3.70 Å and 2 Mg at 3.06 and 3.08 Å [1 more Mg at 3.65 Å]", "In3": "2 Pd at 2.83 and 2.86 Å (111° apart), 11 In at 3.23 to 3.70 Å and 2 Mg at 3.25 and 3.36 Å"}, "shortest_distances_of_other_pairs_Å": {"Pd–Pd": 3.81}, "lowest_mixture_of_other_formulas": [{"formula": "MgPdIn4", "space_group": "I4/mcm", "share_of_atoms": 0.533, "formation_energy_eV_per_atom": -0.306, "structure_is_from": "Alexandria"}, {"formula": "Mg5Pd2In4", "space_group": "Pbam", "share_of_atoms": 0.244, "formation_energy_eV_per_atom": -0.38, "structure_is_from": "Alexandria"}, {"formula": "Pd3In7", "space_group": "Im-3m", "share_of_atoms": 0.222, "formation_energy_eV_per_atom": -0.458, "structure_is_from": "the Materials Project"}], "energy_above_that_mixture_meV_per_atom": 27}, "notes_on_the_results": {"notes": ["DFT reaches this structure both by itself and after a learned potential has taken the relaxation's first steps. No distortion of lower symmetry was looked for, except any that an order of spins or orbitals brings, so the crystal may be unstable against one.", "The relaxed crystal is itself among the listed phases, one from Alexandria.", "No moments survive from a start with parallel spins."]}, "run_times": {"relaxation_and_ground_state": ["The learned potential PET-MAD, first guess at the structure, which DFT may not use (20 atoms): 12 s on 4 vCPUs (Intel Xeon).", "r²SCAN single point, 2 runs (20 atoms, 24 k-points, spin-polarised): 35 to 48 s each on 4 vCPUs (Intel Xeon).", "r²SCAN single point, 3 runs (20 atoms): from 10 s (80 k-points, light settings) to 58 s (240 k-points) on 16 vCPUs (Intel Xeon), summing to 93 s.", "r²SCAN relaxation, 3 runs (20 atoms): from 11 s (36 k-points, 4 steps) to 95 s (240 k-points, 8 steps) on 16 vCPUs (Intel Xeon), summing to 2.5 min.", "r²SCAN single point with band energies (20 atoms, 120 k-points, bands at 175 k-points): 77 s on 16 vCPUs (Intel Xeon).", "Together these used 92 vCPU-minutes."]}}